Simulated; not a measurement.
{"formula": "Ca3SiO", "space_group": "Pm-3m", "property": "Seebeck coefficient against doping and temperature", "of": {"carriers": "holes"}, "method": {"name": "Boltzmann equation at a constant relaxation time, on HSE06's bands with spin–orbit coupling, as our own script fitted them to its levels and r²SCAN's", "program": "The DFT code and BoltzTraP2 26.3.1", "known_error": "In our tests on 16 doped crystals with gaps under 1 eV in r²SCAN, it missed 66 measured coefficients by 20 μV/K in the median, and nine in ten by under 70."}, "notes": ["BoltzTraP2 interpolated the bands from 109 k-points that symmetry leaves distinct, and misses further points near the edges by about 2 meV.", "Each mass is that of one parabolic band with as many holes and the same conductivity or Seebeck coefficient. Those are of the holes alone, and count the undoped crystal's own among them.", "While one sign of carrier conducts, the coefficient depends on how the relaxation time changes with energy, and not on its length. The second set of values has scattering in proportion to the density of states, which in doped crystals missed measurements by more, nearly always falling short, and sometimes had the wrong sign.", "The highest power factor is sought among the dopings of 10¹⁷ to 10²¹ per cm³ that give the coefficient the carriers' own sign, and leave the Fermi level within 0.5 eV of the gap.", "Doping only moves the Fermi level in the static crystal's bands, which is crude at 10²¹ per cm³. Phonon drag and polarons are left out, and whether the crystal can be so doped or so heated isn't calculated."], "caution": "Some of these results are doubtful; see the notes after them.", "structure": {"cell": {"a": 4.696}, "sites": [["Ca", "3c", 0, 0.5, 0.5], ["Si", "1a", 0, 0, 0], ["O", "1b", 0.5, 0.5, 0.5]], "relaxed_in": "r²SCAN", "starting_structure": "a calculated one from the Open Quantum Materials Database"}, "values": {"net_doping_per_cm3": [1e+18, 1e+19, 1e+20, 1e+21], "seebeck_coefficient_microvolt_per_K": {"300 K": [377, 193, 68, null], "600 K": [439, 287, 124, null], "900 K": [153, 321, 170, 65]}, "seebeck_coefficient_with_scattering_by_density_of_states_microvolt_per_K": {"300 K": [294, 130, 29, null], "600 K": [354, 213, 63, null], "900 K": [65, 236, 97, -7]}, "conductivity_over_relaxation_time_1e18_per_ohm_m_s": {"300 K": [0.19, 1.9, 16, null], "600 K": [0.18, 1.7, 15, null], "900 K": [0.55, 1.6, 14, 81]}, "undoped_seebeck_coefficient_microvolt_per_K": {"300 K": -28, "600 K": 40, "900 K": 56}, "undoped_seebeck_coefficient_with_scattering_by_density_of_states_microvolt_per_K": {"300 K": -120, "600 K": -45, "900 K": -15}, "undoped_conductivity_over_relaxation_time_1e18_per_ohm_m_s": {"300 K": 0.00026, "600 K": 0.064, "900 K": 0.52}, "undoped_carriers_of_each_sign_per_cm3": {"300 K": 660000000000000.0, "600 K": 1.9e+17, "900 K": 1.8e+18}, "fermi_level_below_the_valence_band_top_eV": {"300 K": [-0.04, 0.03, 0.17, null], "600 K": [-0.14, -0.02, 0.15, null], "900 K": [-0.21, -0.1, 0.12, 0.49]}, "conductivity_mass_in_electron_masses": {"300 K": [0.15, 0.15, 0.18, null], "600 K": [0.16, 0.17, 0.19, null], "900 K": [0.19, 0.19, 0.21, 0.35]}, "seebeck_mass_in_electron_masses": {"300 K": [0.4, 0.42, 0.5, null], "600 K": [0.45, 0.46, 0.5, null], "900 K": [0.49, 0.5, 0.53, 0.74]}, "highest_power_factor_over_relaxation_time_1e10_W_per_m_K2_s": {"300 K": 7.8, "600 K": 23, "900 K": 41}, "doping_at_that_power_factor_per_cm3": {"300 K": 3e+19, "600 K": 9e+19, "900 K": 2e+20}, "seebeck_coefficient_at_that_power_factor_microvolt_per_K": {"300 K": 122, "600 K": 128, "900 K": 137}, "gap_of_these_bands_eV": 0.46}, "ground_state": {"method": "r²SCAN", "program": "dft", "energy_above_hull_meV_per_atom": 0, "magnetic_order": "none"}, "notes_on_the_results": {"notes": ["The bands are r²SCAN's, corrected by a fit to HSE06's own levels at 46 k-points. Near the edges the fit misses a point that is left out of it by about 2 meV, on average.", "The bands have a gap of 0.46 eV, against a gap of 0.17 eV in r²SCAN with spin–orbit coupling.", "Within 0.3 eV of their top, the valence bands have maxima at Γ (one valley, shared by 2 bands) and at Γ (one valley, 0.03 eV lower).", "The undoped crystal's own electrons and holes change the coefficient by 10 μV/K or more up to 10¹⁸ per cm³ at 600 K and up to 10¹⁹ at 900 K, and the second set's often at heavier doping and lower temperature too. Those values hang on the gap, and on giving electrons and holes the same relaxation time.", "The undoped values hang on the gap, and the coefficient above all on the assumption that electrons and holes have the same relaxation time. At 600 and 900 K the two sets disagree even in its sign, so the bands alone don't settle it. At 300 K they hold only for a perfect crystal, since a real one's defects can outnumber so few carriers.", "A null Seebeck coefficient at one doping is where the Fermi level would lie over 0.5 eV beyond the gap, which wasn't calculated.", "The remaining notes are on the crystal's structure and ground state.", "In r²SCAN, a gap as narrow as this crystal's is often half the real one, or less."]}, "run_times": {"this_property": ["r²SCAN+SOC single point with band energies, 6 runs (5 atoms, 256 k-points): from 9 s (bands at 10 k-points) to 14 s (bands at 35 k-points) on 4 vCPUs (Intel Xeon), summing to 68 s.", "Gaussian-process model of a hybrid's correction to the bands, 3 runs: 1 to 2 s each on 4 vCPUs (AMD EPYC), summing to 5 s.", "HSE06+SOC single point with band energies, 2 runs (5 atoms, 5×5×5 k-mesh, light settings): 33 s (bands at 20 k-points) and 36 s (bands at 16 k-points) on 16 vCPUs (Intel Xeon).", "BoltzTraP2, band interpolation and Boltzmann transport (5 atoms, 8 bands, 109 irreducible k-points): 11 s on 4 vCPUs (AMD EPYC).", "BoltzTraP2, band interpolation and search for valleys (5 atoms, 8 bands, 109 irreducible k-points): 12 s on 4 vCPUs (AMD EPYC).", "Together these used 25 vCPU-minutes."]}}